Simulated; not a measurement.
{"formula": "CuTi4Se8", "space_group": "F-43m", "property": "electric field gradients and quadrupole couplings", "method": {"name": "r²SCAN", "program": "dft", "known_error": "In our tests on 74 crystals, none a known magnet or with a U, 83 quadrupole couplings lay typically 10% from the measured ones, but small ones can be far off, and in four salts with nearly degenerate d orbitals Fe's Mössbauer splittings were mostly 1.6 to 3 times too large."}, "notes": ["The gradients are for atoms at rest. Vzz is the tensor's principal value of largest size. A coupling is the size of eQVzz/h, for the isotope's tabulated quadrupole moment Q (Stone, IAEA, INDC(NDS)-0833, 2021). A site's number counts its element's sites in the structure's order.", "The gradients are those of the magnetic state, whose order, uneven filling of the orbitals or slight distortion can give a site a gradient or an asymmetry that the structure's symmetry forbids. Where it makes a site's atoms differ, the largest is given. An NQR line leaves out the hyperfine field of that order, which would split it."], "caution": "Some of these results are doubtful; see the notes after them.", "structure": {"cell": {"a": 10.42}, "sites": [["Cu", "4a", 0, 0, 0], ["Ti", "16e", 0.3795, 0.3795, 0.3795], ["Se", "16e", 0.1302, 0.1302, 0.1302], ["Se", "16e", 0.6234, 0.6234, 0.6234]], "relaxed_in": "r²SCAN", "starting_structure": "a calculated one from the Alexandria database"}, "values": {"sites": {"Cu": {"Vzz_1e21_V_per_m2": 0.0}, "Ti": {"Vzz_1e21_V_per_m2": 1.74, "asymmetry": 0.0, "Vzz_axis": "along ⟨111⟩", "isotope": "49Ti", "quadrupole_coupling_size_MHz": 10.4, "highest_NQR_line_MHz": 2.23}, "Se1": {"Vzz_1e21_V_per_m2": 2.19, "asymmetry": 0.0}, "Se2": {"Vzz_1e21_V_per_m2": -1.51, "asymmetry": 0.0}}}, "ground_state": {"method": "r²SCAN", "program": "dft", "energy_above_hull_meV_per_atom": 5, "magnetic_order": "ferromagnetic", "kind_of_order_is_decided_in_this_method": false}, "notes_on_the_results": {"notes": ["Among the atoms of Ti, Vzz lies along 4 different directions.", "At Se1 and Se2, a coarser mesh of k-points may change the gradient by up to a quarter, or by 0.04 × 10²¹ V/m² where it is small.", "The remaining notes are on the crystal's structure and ground state.", "The magnetic order is undecided, since the lowest states are too close to rank with confidence. DFT often gives a metal weak moments that the real one lacks, so this one's may not be real."]}, "run_times": {"this_property": ["r²SCAN single point with electric field gradients (13 atoms, 9×9×9 k-mesh, spin-polarised): 55 s on 16 vCPUs (AMD EPYC).", "r²SCAN single point with electric field gradients (13 atoms, 7×7×7 k-mesh, spin-polarised): 1.7 min on 4 vCPUs (AMD EPYC).", "Together these used 21 vCPU-minutes."]}}